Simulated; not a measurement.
{"material": "Sc₃In on 6H-SiC(0001)", "family": "contacts to silicon carbide", "design": {"semiconductor": "6H-SiC", "face": "(0001)", "contact": "Sc3In"}, "name": "Sc₃In on 6H-SiC(0001)", "semiconductor": "6H-SiC", "semiconductor_face": "(0001)", "contact": "Sc3In", "contact_structure": "relaxed from COD 2310365", "contact_space_group": "P6_3/mmc", "spin": "none, so any magnetic order is left out", "terminating_element": null, "segregated_element": null, "method": "Periodic cells of alternating semiconductor and contact, each with two interfaces and its own orientation of the contact, which takes the strain. The learned potential PET-MAD chose each cell's endings and arrangement. Our DFT code then relaxed all but the semiconductor's middle in r²SCAN (PAW, 480 eV). A barrier joins r²SCAN's Fermi level to the bulk's HSE06 band edges through the electrostatic potential in that middle, with spin–orbit coupling in the valence edge. It is the named face's, and the interface energy is the mean of that face's and the opposite one's. The interface energy is against the bulk semiconductor and the strained contact, whose strain energy is the learned potential's, at the chemical potentials given, which are in the middle of any range that is left free, and against the pure element for any added atoms. That with no reservoir has each cell at the potentials that favour it least, of those that the two crystals allow. A relaxation has settled once its forces are under 0.12 eV/Å and the next step promises under 0.03 eV, or once they are under 0.35 eV/Å and two steps have gained under 0.03 eV.", "check_against_measurements": {"summary": "This method failed its comparison with measurements on such contacts. Against 8 published barriers of cleanly laid or reacted contacts on bare 6H-SiC, it was 0.39 eV off (root mean square), and 0.18 eV too high on average. Seven more, on oxygen-covered 3C-SiC, were 0.71 eV too low. Over all 15, the difference between two contacts was 0.51 eV off, which is worse than the 0.41 eV of predicting none, and had the right sign in only 12 of 23 pairs that differ by 0.2 eV or more. Most compounds, and interface energies, are unchecked. The calculated gaps are 0.11 to 0.14 eV under the measured ones in Hara's thesis (Kyoto University). So these values are this method's, and aren't known to be a real contact's.", "properties": {}}, "notes": ["on this polar face the barrier is rough, as the potential's slope in the semiconductor's middle is followed in a straight line to the face", "every interface is clean and at 0 K; the search lets the outer 3 to 4 Å of each crystal mix, which for a reactive metal can take up most or all of the contact, as that may be only 11 Å thick", "the search is short and can miss the lowest arrangement, and the barriers have no image lowering or band bending", "the k-mesh is shifted to leave out the zone's centre, so states at a band's very edge aren't sampled; a negative barrier means that the Fermi level lies in the band, and its size is rough", "VASP supplied the band edges' small steps from the k-mesh to the true extrema, and the spin–orbit shift", "the search could add or remove outer atoms, so the element that meets the contact needn't be the one that usually ends this face"], "electron_barrier_eV": 0.86, "hole_barrier_eV": 2.05, "hse06_band_gap_eV": 2.91, "interface_energy_J_per_m2": 0.36, "interface_energy_with_no_reservoir_J_per_m2": 0.49, "values_are": "means over the cells", "cells_without_a_result": 0, "barrier_standard_error_eV": 0.19, "barrier_standard_error_is": "from the 0.27 eV by which such a contact's cells usually scatter", "chemical_potentials_against_the_elements_eV": {"Si": -0.36, "C": -0.36, "Sc": -0.24, "In": -0.73}, "cells": [{"contact_face": "(0001)", "contact_strains_percent": [-4.4, -4.4], "area_angstrom2": 32.8, "formula": "C37In5Sc18Si36", "electron_barrier_eV": 0.81, "hole_barrier_eV": 2.09, "interface_energy_J_per_m2": 0.18, "rough_electron_barrier_at_the_opposite_face_eV": 0.51, "k_mesh": [6, 6, 1], "largest_force_eV_per_angstrom": 0.08, "relaxation_settled": true, "thickest_mixed_layer_angstrom": 1.4, "contact_atoms": 23, "contact_atoms_over_3.6_angstrom_from_the_semiconductors": 12, "structure_from_the_learned_potential": {"lattice_angstrom": [[6.153, 0.0, 0.0], [-3.077, 5.329, 0.0], [3.127, -2.118, 38.123]], "species": ["In", "Sc", "Sc", "C", "Sc", "Sc", "Sc", "Sc", "C", "C", "C", "C", "Si", "Si", "Si", "Si", "C", "C", "C", "C", "Si", "Si", "Si", "Si", "C", "C", "C", "C", "Si", "Si", "Si", "Si", "C", "C", "C", "C", "Si", "Si", "Si", "Si", "C", "C", "C", "C", "Si", "Si", "Si", "Si", "C", "C", "C", "C", "Si", "Si", "Si", "Si", "C", "C", "C", "C", "Si", "Si", "Si", "Si", "C", "C", "C", "C", "Si", "Si", "Si", "Si", "C", "C", "C", "C", "Si", "Si", "Si", "Si", "Sc", "Sc", "Sc", "In", "In", "Sc", "Sc", "Sc", "In", "Sc", "Sc", "Sc", "In", "Sc", "Sc", "Sc"], "cartesian_positions_angstrom": [[2.85, 2.002, -14.748], [-0.346, 3.408, -14.705], [5.482, 0.04, -14.776], [-0.044, 1.608, -13.388], [3.092, 0.061, -12.175], [1.458, 2.701, -12.152], [4.613, 2.613, -12.104], [0.039, 0.002, -11.918], [-0.0, 3.556, -10.423], [1.546, 0.896, -10.424], [4.607, 0.888, -10.415], [3.075, 3.544, -10.414], [3.071, 1.778, -9.745], [1.525, 4.436, -9.742], [-1.52, 4.434, -9.741], [0.001, 1.79, -9.73], [1.536, 4.44, -7.869], [-1.538, 4.44, -7.87], [3.076, 1.774, -7.869], [-0.001, 1.776, -7.863], [-3.078, 5.326, -7.229], [1.54, 2.664, -7.225], [4.611, 2.664, -7.226], [3.076, 0.0, -7.225], [-0.001, -0.001, -5.348], [4.614, 2.664, -5.347], [3.076, -0.001, -5.346], [1.537, 2.664, -5.346], [1.538, 4.44, -4.713], [3.076, 1.776, -4.712], [-1.539, 4.441, -4.713], [-0.001, 1.776, -4.713], [1.538, 4.441, -2.831], [3.077, 1.776, -2.831], [-1.538, 4.441, -2.831], [0.0, 1.776, -2.831], [0.0, 3.553, -2.204], [1.538, 0.888, -2.204], [3.077, 3.553, -2.204], [4.615, 0.888, -2.204], [0.0, 3.553, -0.317], [1.538, 0.888, -0.317], [3.077, 3.553, -0.317], [4.615, 0.888, -0.317], [0.0, 0.0, 0.314], [4.615, 2.664, 0.314], [3.077, 0.0, 0.314], [1.538, 2.664, 0.314], [0.0, 0.0, 2.206], [4.615, 2.664, 2.206], [3.077, 0.0, 2.206], [1.538, 2.664, 2.206], [0.0, 3.553, 2.831], [1.538, 0.888, 2.831], [3.077, 3.553, 2.831], [4.615, 0.888, 2.831], [-0.0, 3.554, 4.717], [1.539, 0.89, 4.725], [3.076, 3.552, 4.725], [4.614, 0.89, 4.725], [1.535, 4.44, 5.343], [3.076, 1.777, 5.351], [-1.536, 4.44, 5.343], [-0.0, 1.782, 5.343], [1.532, 4.438, 7.238], [-0.0, 1.784, 7.238], [-1.532, 4.439, 7.238], [3.077, 1.778, 7.256], [3.076, 5.33, 7.833], [1.536, 2.667, 7.871], [0.0, 5.328, 7.872], [-1.536, 2.667, 7.872], [3.074, 5.332, 9.701], [1.535, 2.667, 9.794], [-0.002, 5.329, 9.796], [4.614, 2.668, 9.796], [1.562, 4.455, 10.388], [-1.566, 4.458, 10.387], [-0.0, 1.75, 10.388], [3.075, 1.778, 10.395], [-1.525, 2.668, 12.543], [0.005, 5.318, 12.543], [1.534, 2.672, 12.546], [-3.069, 5.328, 12.836], [0.004, 3.556, 15.263], [1.541, 0.898, 15.32], [4.617, 0.893, 15.323], [3.079, 3.557, 15.331], [3.082, 5.331, 17.96], [1.551, 2.675, 17.988], [0.01, 5.321, 17.95], [-1.537, 2.669, 18.0], [0.007, 3.539, 20.464], [1.472, 0.818, 20.602], [3.062, 3.462, 20.872], [4.584, 0.869, 20.751]]}, "structure_relaxed_in_r2scan": {"lattice_angstrom": [[6.153, 0.0, 0.0], [-3.077, 5.329, 0.0], [3.135, -2.352, 38.149]], "species": ["In", "Sc", "Sc", "C", "Sc", "Sc", "Sc", "Sc", "C", "C", "C", "C", "Si", "Si", "Si", "Si", "C", "C", "C", "C", "Si", "Si", "Si", "Si", "C", "C", "C", "C", "Si", "Si", "Si", "Si", "C", "C", "C", "C", "Si", "Si", "Si", "Si", "C", "C", "C", "C", "Si", "Si", "Si", "Si", "C", "C", "C", "C", "Si", "Si", "Si", "Si", "C", "C", "C", "C", "Si", "Si", "Si", "Si", "C", "C", "C", "C", "Si", "Si", "Si", "Si", "C", "C", "C", "C", "Si", "Si", "Si", "Si", "Sc", "Sc", "Sc", "In", "In", "Sc", "Sc", "Sc", "In", "Sc", "Sc", "Sc", "In", "Sc", "Sc", "Sc"], "cartesian_positions_angstrom": [[3.025, 2.334, -14.749], [-0.093, 3.448, -14.691], [5.55, 0.2, -14.839], [-0.016, 1.622, -13.35], [3.059, 0.075, -12.167], [1.458, 2.677, -12.09], [4.636, 2.624, -12.081], [0.003, -0.03, -11.957], [-0.01, 3.544, -10.406], [1.53, 0.881, -10.413], [4.604, 0.878, -10.405], [3.067, 3.53, -10.412], [3.064, 1.764, -9.754], [1.519, 4.426, -9.753], [-1.537, 4.425, -9.756], [-0.01, 1.775, -9.741], [1.531, 4.429, -7.869], [-1.545, 4.43, -7.871], [3.069, 1.763, -7.868], [-0.007, 1.764, -7.864], [-3.083, 5.316, -7.237], [1.534, 2.654, -7.235], [4.607, 2.654, -7.236], [3.07, -0.01, -7.235], [-0.004, -0.006, -5.346], [4.611, 2.658, -5.346], [3.073, -0.007, -5.345], [1.535, 2.658, -5.345], [1.535, 4.435, -4.716], [3.074, 1.77, -4.716], [-1.542, 4.435, -4.716], [-0.003, 1.771, -4.716], [1.538, 4.441, -2.831], [3.077, 1.776, -2.831], [-1.538, 4.441, -2.831], [0.0, 1.776, -2.831], [0.0, 3.553, -2.204], [1.538, 0.888, -2.204], [3.077, 3.553, -2.204], [4.615, 0.888, -2.204], [0.0, 3.553, -0.317], [1.538, 0.888, -0.317], [3.077, 3.553, -0.317], [4.615, 0.888, -0.317], [0.0, 0.0, 0.314], [4.615, 2.664, 0.314], [3.077, 0.0, 0.314], [1.538, 2.664, 0.314], [0.0, 0.0, 2.206], [4.615, 2.664, 2.206], [3.077, 0.0, 2.206], [1.538, 2.664, 2.206], [0.0, 3.553, 2.831], [1.538, 0.888, 2.831], [3.077, 3.553, 2.831], [4.615, 0.888, 2.831], [-0.0, 3.554, 4.715], [1.538, 0.889, 4.72], [3.076, 3.554, 4.72], [4.615, 0.89, 4.72], [1.536, 4.441, 5.344], [3.076, 1.778, 5.347], [-1.536, 4.441, 5.345], [-0.0, 1.78, 5.345], [1.534, 4.441, 7.234], [-0.001, 1.783, 7.234], [-1.536, 4.441, 7.235], [3.076, 1.778, 7.239], [3.076, 5.332, 7.856], [1.538, 2.667, 7.868], [-0.0, 5.331, 7.868], [-1.539, 2.667, 7.867], [3.076, 5.333, 9.729], [1.539, 2.667, 9.772], [-0.0, 5.335, 9.773], [4.613, 2.667, 9.771], [1.548, 4.45, 10.408], [-1.549, 4.45, 10.407], [-0.001, 1.77, 10.409], [3.076, 1.781, 10.376], [-1.531, 2.681, 12.567], [-0.004, 5.321, 12.562], [1.526, 2.677, 12.564], [-3.084, 5.338, 12.93], [0.003, 3.564, 15.322], [1.526, 0.895, 15.338], [4.633, 0.899, 15.344], [3.078, 3.589, 15.365], [3.071, 5.343, 18.014], [1.533, 2.685, 18.028], [0.001, 5.306, 17.94], [-1.535, 2.694, 18.03], [0.02, 3.562, 20.459], [1.499, 0.818, 20.662], [3.06, 3.455, 20.985], [4.62, 0.875, 20.706]]}}, {"contact_face": "(10-10)", "contact_strains_percent": [2.9, -4.4], "area_angstrom2": 32.8, "formula": "C36In6Sc18Si36", "electron_barrier_eV": 0.9, "hole_barrier_eV": 2.01, "interface_energy_J_per_m2": 0.54, "rough_electron_barrier_at_the_opposite_face_eV": 0.84, "k_mesh": [6, 4, 1], "largest_force_eV_per_angstrom": 0.074, "relaxation_settled": true, "thickest_mixed_layer_angstrom": 0.0, "contact_atoms": 24, "contact_atoms_over_3.6_angstrom_from_the_semiconductors": 16, "structure_from_the_learned_potential": {"lattice_angstrom": [[0.0, 5.329, 0.0], [-6.153, 0.0, 0.0], [-3.065, -2.156, 38.995]], "species": ["Sc", "In", "In", "Sc", "Sc", "Sc", "C", "C", "C", "C", "Si", "Si", "Si", "Si", "C", "C", "C", "C", "Si", "Si", "Si", "Si", "C", "C", "C", "C", "Si", "Si", "Si", "Si", "C", "C", "C", "C", "Si", "Si", "Si", "Si", "C", "C", "C", "C", "Si", "Si", "Si", "Si", "C", "C", "C", "C", "Si", "Si", "Si", "Si", "C", "C", "C", "C", "Si", "Si", "Si", "Si", "C", "C", "C", "C", "Si", "Si", "Si", "Si", "C", "C", "C", "C", "Si", "Si", "Si", "Si", "Sc", "Sc", "Sc", "In", "In", "Sc", "Sc", "Sc", "Sc", "Sc", "In", "Sc", "Sc", "In", "Sc", "Sc", "Sc", "Sc"], "cartesian_positions_angstrom": [[-3.078, 2.296, -14.755], [-6.151, 2.294, -14.658], [-3.07, 5.147, -13.072], [-6.151, 0.028, -12.17], [-4.565, 2.608, -11.986], [-1.587, 2.606, -11.987], [-6.154, 3.574, -10.499], [-4.655, 0.907, -10.398], [-1.499, 0.905, -10.398], [-3.077, 3.496, -10.398], [-1.564, 4.463, -9.791], [-4.59, 4.464, -9.791], [-3.077, 1.717, -9.733], [-0.001, 1.784, -9.706], [-1.536, 4.436, -7.89], [-4.619, 4.437, -7.89], [-3.078, 1.763, -7.852], [-6.154, 1.793, -7.838], [-6.155, -0.001, -7.241], [-3.078, 5.318, -7.236], [-4.611, 2.668, -7.228], [-1.544, 2.668, -7.228], [-3.078, 5.325, -5.349], [-4.614, 2.667, -5.343], [-0.001, -0.002, -5.351], [-1.542, 2.667, -5.343], [-4.616, 4.441, -4.716], [-0.001, 1.776, -4.719], [-1.539, 4.441, -4.716], [-3.078, 1.775, -4.717], [-4.615, 4.441, -2.831], [0.0, 1.776, -2.831], [-1.538, 4.441, -2.831], [-3.077, 1.776, -2.831], [0.0, 3.553, -2.204], [-1.538, 0.888, -2.204], [-3.077, 3.553, -2.204], [-4.615, 0.888, -2.204], [0.0, 3.553, -0.317], [-1.538, 0.888, -0.317], [-3.077, 3.553, -0.317], [-4.615, 0.888, -0.317], [-3.077, 5.329, 0.314], [-4.615, 2.664, 0.314], [0.0, 0.0, 0.314], [-1.538, 2.664, 0.314], [-3.077, 5.329, 2.206], [-4.615, 2.664, 2.206], [0.0, 0.0, 2.206], [-1.538, 2.664, 2.206], [0.0, 3.553, 2.831], [-1.538, 0.888, 2.831], [-3.077, 3.553, 2.831], [-4.615, 0.888, 2.831], [-0.0, 3.551, 4.72], [-1.538, 0.891, 4.725], [-3.077, 3.554, 4.72], [-4.616, 0.89, 4.725], [-4.617, 4.44, 5.343], [-0.0, 1.778, 5.352], [-1.538, 4.44, 5.342], [-3.077, 1.781, 5.347], [-1.535, 4.438, 7.235], [-4.617, 4.438, 7.235], [-3.076, 1.782, 7.243], [-6.153, 1.779, 7.254], [-3.077, 5.327, 7.845], [-6.153, 5.326, 7.858], [-4.613, 2.668, 7.875], [-1.539, 2.669, 7.875], [-3.079, 5.323, 9.725], [-0.003, 5.325, 9.764], [-4.615, 2.672, 9.796], [-1.541, 2.673, 9.797], [-3.077, 1.742, 10.368], [-6.153, 1.757, 10.388], [-1.552, 4.475, 10.408], [-4.606, 4.472, 10.408], [-1.546, 2.668, 12.445], [-4.596, 2.67, 12.448], [-6.147, 5.302, 12.669], [-3.067, 0.033, 13.241], [-6.143, 2.804, 15.085], [-3.069, 2.794, 15.133], [-1.498, 0.137, 15.894], [-4.638, 0.136, 15.895], [-4.63, 2.798, 17.836], [-1.503, 2.8, 17.836], [-6.142, 0.138, 18.744], [-3.069, 0.134, 18.736], [-6.143, 2.811, 20.615], [-3.063, 2.804, 20.613], [-4.574, 0.148, 21.532], [-1.562, 0.144, 21.537], [-1.568, 2.798, 23.444], [-4.556, 2.8, 23.442]]}, "structure_relaxed_in_r2scan": {"lattice_angstrom": [[0.0, 5.329, 0.0], [-6.153, 0.0, 0.0], [-3.068, -2.301, 39.098]], "species": ["Sc", "In", "In", "Sc", "Sc", "Sc", "C", "C", "C", "C", "Si", "Si", "Si", "Si", "C", "C", "C", "C", "Si", "Si", "Si", "Si", "C", "C", "C", "C", "Si", "Si", "Si", "Si", "C", "C", "C", "C", "Si", "Si", "Si", "Si", "C", "C", "C", "C", "Si", "Si", "Si", "Si", "C", "C", "C", "C", "Si", "Si", "Si", "Si", "C", "C", "C", "C", "Si", "Si", "Si", "Si", "C", "C", "C", "C", "Si", "Si", "Si", "Si", "C", "C", "C", "C", "Si", "Si", "Si", "Si", "Sc", "Sc", "Sc", "In", "In", "Sc", "Sc", "Sc", "Sc", "Sc", "In", "Sc", "Sc", "In", "Sc", "Sc", "Sc", "Sc"], "cartesian_positions_angstrom": [[-3.077, 2.416, -14.696], [-6.154, 2.428, -14.669], [-3.077, 5.182, -13.142], [-6.154, 0.024, -12.24], [-4.58, 2.586, -11.952], [-1.574, 2.585, -11.952], [-6.153, 3.569, -10.469], [-4.639, 0.882, -10.399], [-1.514, 0.882, -10.399], [-3.077, 3.488, -10.381], [-1.559, 4.454, -9.781], [-4.594, 4.454, -9.781], [-3.077, 1.705, -9.73], [0.0, 1.76, -9.744], [-1.536, 4.433, -7.883], [-4.617, 4.433, -7.883], [-3.077, 1.758, -7.853], [-6.153, 1.785, -7.86], [-6.153, -0.003, -7.247], [-3.077, 5.315, -7.235], [-4.614, 2.663, -7.236], [-1.539, 2.663, -7.236], [-3.076, 5.324, -5.344], [-4.613, 2.665, -5.344], [-0.0, -0.0, -5.351], [-1.54, 2.665, -5.345], [-4.616, 4.439, -4.717], [0.0, 1.776, -4.72], [-1.537, 4.439, -4.717], [-3.077, 1.774, -4.718], [-4.615, 4.441, -2.831], [0.0, 1.776, -2.831], [-1.538, 4.441, -2.831], [-3.077, 1.776, -2.831], [0.0, 3.553, -2.204], [-1.538, 0.888, -2.204], [-3.077, 3.553, -2.204], [-4.615, 0.888, -2.204], [0.0, 3.553, -0.317], [-1.538, 0.888, -0.317], [-3.077, 3.553, -0.317], [-4.615, 0.888, -0.317], [-3.077, 5.329, 0.314], [-4.615, 2.664, 0.314], [0.0, 0.0, 0.314], [-1.538, 2.664, 0.314], [-3.077, 5.329, 2.206], [-4.615, 2.664, 2.206], [0.0, 0.0, 2.206], [-1.538, 2.664, 2.206], [0.0, 3.553, 2.831], [-1.538, 0.888, 2.831], [-3.077, 3.553, 2.831], [-4.615, 0.888, 2.831], [0.0, 3.553, 4.715], [-1.538, 0.889, 4.721], [-3.076, 3.554, 4.716], [-4.614, 0.889, 4.721], [-4.615, 4.44, 5.342], [0.0, 1.78, 5.346], [-1.537, 4.44, 5.342], [-3.076, 1.781, 5.348], [-1.537, 4.44, 7.23], [-4.615, 4.44, 7.23], [-3.076, 1.784, 7.24], [-6.153, 1.783, 7.24], [-3.076, 5.33, 7.857], [-6.152, 5.332, 7.85], [-4.614, 2.672, 7.876], [-1.537, 2.672, 7.876], [-3.075, 5.329, 9.732], [0.001, 5.343, 9.733], [-4.614, 2.679, 9.79], [-1.536, 2.679, 9.791], [-3.075, 1.752, 10.368], [-6.152, 1.764, 10.384], [-1.533, 4.487, 10.427], [-4.618, 4.487, 10.426], [-1.569, 2.676, 12.438], [-4.58, 2.676, 12.438], [-6.151, 5.275, 12.716], [-3.074, 0.043, 13.327], [-6.149, 2.815, 15.121], [-3.072, 2.849, 15.145], [-1.508, 0.158, 15.945], [-4.636, 0.158, 15.947], [-4.645, 2.804, 17.859], [-1.495, 2.805, 17.859], [-6.147, 0.144, 18.802], [-3.07, 0.138, 18.819], [-6.145, 2.812, 20.628], [-3.069, 2.81, 20.668], [-4.577, 0.149, 21.613], [-1.561, 0.148, 21.613], [-1.562, 2.797, 23.498], [-4.574, 2.797, 23.498]]}}], "notes_on_the_results": {"notes": ["the search could add or remove atoms at the chemical potentials given, as if from a reservoir, and the interface energy includes what that gained; had the two crystals been their only source, with pure elements left over, the same cells would give 0.49 J/m², or less if those elements reacted in turn"]}, "run_times": ["structure search with the learned potential PET-MAD, 2 runs (96 atoms): 429 to 444 s each on 16 vCPUs (AMD EPYC).", "r²SCAN relaxation in our DFT code, 2 runs (96 atoms): 114 to 175 s each on 16 vCPUs (Intel Xeon).", "r²SCAN single point in our DFT code (96 atoms): 377 s on 16 vCPUs (Intel Xeon).", "r²SCAN single point in our DFT code (96 atoms): 79 s on 16 vCPUs (AMD EPYC)."]}